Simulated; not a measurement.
{"formula": "Ag7Te3S", "space_group": "Cm", "property": "orbital make-up of the electronic states", "method": {"name": "r²SCAN, with Löwdin's projections of the states", "program": "our DFT code", "known_error": "In our tests on 61 crystals, our DFT code and VASP agreed within 0.05 eV on a centre and 1 point on a share nine times in ten, but another choice of orbitals often changes a share by 10 to 60% of itself, and typically moves a centre by 0.1 eV, or by 0.3 for an early metal's d and 0.7 for a metal's p."}, "notes": ["Our DFT code projects the states on free atoms' orbitals, made orthogonal by Löwdin's method, and our own script averages over energy, so counts and shares are approximate.", "A shell's centre is the mean energy of the middle 80% of its filled states, over all its element's atoms, and its marks are the means around their 10% and 90% points. Its count includes its share of the bonds, so a formally empty shell has one too.", "Energies are from the Fermi level, and states are counted down to −12 eV, or −17 for Te 5s, Te 5p and S 3p. A shell may have gaps between its marks, so its centre is a mean and needn't be a level. Weight in a distant band can pull a mark far out, and the centre too.", "Densities of states are of both spins, and are converged to about 5%, except beside narrow peaks and in dips. Those at the Fermi level are averaged over about 0.1 eV, so beside a steep edge they take in its tail.", "The rest of the states lies in shells that aren't named, such as most elements' outer s, or in no orbital, as between the atoms. Most metals' empty p shells aren't projected on, so their neighbours' counts and shares take in part of that weight.", "These states are calculated without spin–orbit coupling, which would split Te 5p."], "structure": {"cell": {"a": 9.805, "b": 9.021, "c": 7.504, "beta": 126.49}, "sites": [["Ag", "2a", 0, 0, 0], ["Ag", "2a", 0.2869, 0, 0.5891], ["Ag", "2a", 0.6353, 0, 0.138], ["Ag", "4b", 0.207, 0.2317, 0.016], ["Ag", "4b", 0.4255, 0.2792, 0.5367], ["Te", "2a", 0.6284, 0, 0.7557], ["Te", "4b", 0.0754, 0.2445, 0.2841], ["S", "2a", 0.1229, 0, 0.766]], "relaxed_in": "r²SCAN", "starting_structure": "a calculated one from the Alexandria database"}, "values": {"filled_shells": {"Ag 4d": {"electrons_per_atom": 9.9, "centre_eV": -4.05, "lower_mark_eV": -5.2, "upper_mark_eV": -2.7}, "Te 5s": {"electrons_per_atom": 1.9, "centre_eV": -11.33, "lower_mark_eV": -11.7, "upper_mark_eV": -6.9}, "Te 5p": {"electrons_per_atom": 4.7, "centre_eV": -2.7, "lower_mark_eV": -5.3, "upper_mark_eV": -0.4}, "S 3p": {"electrons_per_atom": 5.0, "centre_eV": -3.13, "lower_mark_eV": -5.7, "upper_mark_eV": -0.7}}, "states_at_the_fermi_level_per_eV_per_atom": 0.38, "mean_states_per_eV_per_atom_in_ranges_from_the_fermi_level": {"−1.5 to 0 eV": 0.61, "−0.3 to 0 eV": 0.53, "0 to 0.3 eV": 0.24, "0 to 1.5 eV": 0.068}, "shares_at_the_fermi_level_percent": {"Te 5p": 61, "Ag 4d": 22, "S 3p": 11, "Te 5s": 1, "the rest": 5}, "states_at_the_fermi_level_per_eV_per_atom_of_its_element": {"Ag 4d": 0.13, "Te 5s": 0.007, "Te 5p": 0.84, "S 3p": 0.44}}, "ground_state": {"method": "r²SCAN", "program": "our DFT code", "energy_above_hull_meV_per_atom": 49, "magnetic_order": "none"}, "notes_on_the_results": {"notes": ["Within 1.5 eV of the Fermi level the density of states, per eV and atom and averaged over about 0.1 eV, is highest (0.75) at −0.90 eV. Within 1.5 eV of the Fermi level it is lowest (0.002) at +0.75 eV."]}, "run_times": {"this_property": ["Our DFT code, r²SCAN single point with density of states (11 atoms, 6×6×6 k-mesh, 11×11×11 k-mesh for the density of states): 1.8 min on 16 vCPUs (AMD EPYC)."]}}